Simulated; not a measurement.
{"film": "amorphous InGaZnO₄ of low density (5.53 g/cm³)", "defect": "one H in an oxygen vacancy", "method": "Plane-wave PAW DFT in VASP 6.6.1, with the potentials In_d, Ga_d_GW, Zn, O and H, at 450 eV, in a periodic amorphous cell of about 72 metal atoms, made self-consistent at the one k-point (¼, ¼, ¼). Each run begins with a rough one in PBEsol, which in a charged cell gives a BRMIX warning, as it starts from neutral atoms. Every run is a single point at a structure that r²SCAN relaxed in our DFT code, in a cell that a learned potential had quenched. A defect's structure is a minimum from a search about one site. It needn't be the lowest there, nor its charge the stable one. The cell has one defect for about 100 O, and a uniform background cancels any charge. Its O are matched to the perfect film's by the least movement, which also names any vacant site, and a distance from the defect is from the nearest of that site and its H. r²SCAN and LAK are meta-GGAs, and HSE06 is a screened hybrid. A quadrupole coupling, as NMR sees it, is C_Q = eQV_zz/h, where V_zz is the largest principal value in size of the electric field gradient at the nucleus, with the atoms at rest and no spin. η is that tensor's asymmetry, from 0 to 1, and near 1 the sign of C_Q means little. Q is 2.85783 for ²H, −25.58 for ¹⁷O, 772 for ¹¹⁵In, 107 for ⁷¹Ga and 122 for ⁶⁷Zn, in mb (Pyykkö, Mol. Phys. 116, 1328, 2018), the last good to 8%. The cores are frozen, so their polarisation is left out. The atoms described are any H, any hydroxyl's O, the nearest metal to any H on metal and, where electrons are trapped, the nearby metal or pair of metals whose spheres gain most s electrons in r²SCAN. Beside an H, those must also match the metals that hold the electrons in our DFT code. If that leaves no O or no metal, the most changed one is added, which is that within 4 Å whose 1s level the defect moves most, up or down. In, Ga and Zn count as bonded to O within 2.65, 2.35 and 2.5 Å, and to H within 2.45, 2.2 and 2.25, and H to O within 1.3.", "film's_making": "The film is modelled by 8 cubic, periodic and stoichiometric cells of 168 atoms, with no surface and no hydrogen of their own. A learned potential cooled each from a melt, at 10 K/ps from 1,900 to 700 K, in a swollen box that it then released, which left it less dense, with wider voids. r²SCAN relaxed the cells to zero pressure, though a cube keeps a shear stress of about 1 GPa, and aged them: it put a vacancy (neutral, and +2) or a proton at each O, or a hydride beside each metal atom, relaxed, undid that and relaxed again, and kept any form that was over 0.04 eV lower with no O–O or metal–metal bond. A wider search can still find lower ones. A sputtered or ALD film isn't made so, and its structure may differ.", "known_errors": "Against PySCF's r²SCAN with all electrons in 11 small molecules, the gradients at In, Ga and Zn were on average 10 to 12% too small with the usual potentials, and 2 to 4% with semicore ones, which free the next s and p shells. With either they were about 4% too small at O, and 3% too large at H. In four cells of amorphous InGaZnO₄, semicore potentials raised In's by 10%, Ga's by 9% and Zn's by 4%. No value here is corrected for that. In five defects' cells with the usual potentials, a cutoff of 600 eV or four k-points moved an element's in r²SCAN by under 1% on average. No larger cell was tried, and no second code has repeated a film.", "lab_check": "Against seven measured couplings of Zn, Ga and O in crystalline oxides and hydroxides, r²SCAN's median miss was 20%, which misses our bar of 15%, LAK's 20% and HSE06's 18%. r²SCAN's were 20 to 26% too small at three Ga, 43% at the one Zn, and up to 17% too large at three O. With semicore potentials, which we tried afterwards, its median miss was 18%. We found none at In or H, or in a film.", "series": "Quadrupole couplings: single H atoms in oxygen vacancies in amorphous InGaZnO₄ of low density (5.53 g/cm³)", "cell": {"name": "cell 3, site 93", "atoms_with_no_defect": "In24 Ga24 Zn24 O96", "side_Å": 13.13, "film's_density_g/cm³": 5.53}, "charge": "−1", "hydrogen_is": "H on metal", "metals_about_the_vacant_site_in_the_perfect_film": "InZn2", "atoms_within_4_Å_of_the_defect_or_described_below,_by_their_numbers_in_this_cell,_xyz_in_Å": "the vacant site: -1.43 -0.77 -0.61; H 167: 0.00 0.00 0.00; Zn 62: -1.44 0.44 -0.74; Zn 50: 0.47 -1.57 -0.32; In 20: -3.20 -1.42 -0.76; O 104: -0.30 -2.49 -1.83; O 113: 2.24 0.92 0.33; Zn 59: 1.67 0.89 -1.59; O 162: 0.28 0.38 -2.81; O 94: 2.32 -1.20 -1.34; O 130: 0.61 -2.73 1.15; O 155: -1.62 2.30 -1.28; O 138: -2.79 0.51 -3.08; O 131: -1.28 -1.22 2.55; Ga 42: 0.15 -1.41 -3.24; O 141: -3.57 -2.85 0.68; Zn 54: 2.02 1.22 2.27; Ga 44: 0.46 -1.83 2.74; Ga 31: 3.30 -0.66 0.15; O 99: 1.41 -0.33 3.20; O 81: -3.93 -2.61 -2.39; O 135: -4.51 1.43 -0.25; O 86: 3.16 -1.68 1.61; O 154: -1.24 -1.55 -4.46; In 7: -1.18 1.89 -3.54; In 2: -2.94 -2.49 2.65; In 21: -3.76 2.11 -2.06", "about_this_form": ["Its H is bonded as at charge +1, and metals nearby trap the two further electrons. Except in Ga-rich films with no In, such forms nearly always lie over their site's form at +1 in HSE06, even with the Fermi level at the conduction edge.", "The film doesn't go back once this defect is undone, so its changes include a lasting rearrangement."], "nuclei": [{"nucleus": "²H of atom 167", "is": "an H on metal", "neighbours_(and_how_many_O_each_metal_has)": "Zn at 1.67 Å (3 O), Zn at 1.67 Å (1 O); nearest O at 2.45 and 2.85 Å", "C_Q_MHz": {"r²SCAN": 0.054, "LAK": 0.055, "HSE06": 0.056}, "η": {"r²SCAN": 0.53, "LAK": 0.53, "HSE06": 0.53}}, {"nucleus": "¹⁷O of atom 113", "is": "the most changed O within 4 Å", "neighbours_(and_how_many_O_each_metal_has)": "Ga at 1.92 Å (4 O), Zn at 1.97 Å (4 O), Zn at 2.01 Å (4 O), In at 2.26 Å (6 O)", "from_the_defect_Å": 2.45, "in_the_perfect_film": "Ga at 1.96 Å (4 O), Zn at 1.99 Å (4 O), Zn at 2.02 Å (4 O), Zn at 2.11 Å (4 O)", "moved_from_there_Å": 0.89, "in_the_perfect_film_in_r²SCAN": {"C_Q_MHz": 1.78, "η": 0.68}, "C_Q_MHz": {"r²SCAN": 2.51, "LAK": 2.48, "HSE06": 2.43}, "η": {"r²SCAN": 0.36, "LAK": 0.3, "HSE06": 0.38}}, {"nucleus": "⁶⁷Zn of atom 50", "is": "the nearest metal to an H on metal", "neighbours": "O at 1.89, 1.93 and 2.14 Å; H at 1.67 Å; nearest metal Zn at 2.80 Å", "from_the_defect_Å": 1.67, "in_the_perfect_film": "O at 1.87, 1.98, 2.02 and 2.13 Å; nearest metal Ga at 2.60 Å", "moved_from_there_Å": 1.47, "in_the_perfect_film_in_r²SCAN": {"C_Q_MHz": 24.1, "η": 0.66}, "C_Q_MHz": {"r²SCAN": 22.6, "LAK": 23.2, "HSE06": 23.4}, "η": {"r²SCAN": 0.38, "LAK": 0.35, "HSE06": 0.39}}, {"nucleus": "¹¹⁵In of atom 20", "is": "a metal with a share of the trapped electrons", "neighbours": "O at 2.06, 2.15 and 2.49 Å; nearest metal Zn at 2.56 Å", "from_the_defect_Å": 1.89, "in_the_perfect_film": "O at 2.05, 2.11, 2.14, 2.19 and 2.22 Å; nearest metal In at 3.17 Å", "moved_from_there_Å": 1.67, "s_electrons_gained_in_r²SCAN": 0.24, "in_the_perfect_film_in_r²SCAN": {"C_Q_MHz": 150, "η": 0.82}, "C_Q_MHz": {"r²SCAN": -503, "LAK": -509, "HSE06": -530}, "η": {"r²SCAN": 0.99, "LAK": 0.96, "HSE06": 0.97}}, {"nucleus": "⁶⁷Zn of atom 62", "is": "a metal with a share of the trapped electrons", "neighbours": "O at 1.95 Å; H at 1.67 Å; nearest metal In at 2.56 Å", "from_the_defect_Å": 1.22, "in_the_perfect_film": "O at 1.84, 1.94, 2.10 and 2.12 Å; nearest metal In at 2.85 Å", "moved_from_there_Å": 1.04, "s_electrons_gained_in_r²SCAN": 0.09, "in_the_perfect_film_in_r²SCAN": {"C_Q_MHz": -30.5, "η": 0.5}, "C_Q_MHz": {"r²SCAN": 40.8, "LAK": 41.9, "HSE06": 41.9}, "η": {"r²SCAN": 0.1, "LAK": 0.1, "HSE06": 0.1}}], "other_atoms_within_4_Å": {"columns": "the atom (and its neighbours), its distance from the defect in Å, C_Q in MHz in the perfect film in r²SCAN, the same here in r²SCAN, LAK and HSE06, and η here in r²SCAN", "rows": ["O 104 (InGaZn, was In2GaZn) 2.40 -3.35 4.52 4.21 4.73 0.57", "Zn 59 (4 O) 2.47 -11.6 35.5 36.2 35.9 0.63", "O 162 (InGaZn, was InGaZn2) 2.85 -3.86 3.88 3.67 4.04 0.86", "O 94 (GaZn3, was Ga2Zn2) 2.93 -2.27 2.31 2.10 2.44 0.66", "O 130 (GaZn2) 3.03 -4.51 4.70 4.41 4.87 0.40", "O 155 (In2GaZn, was InGaZn2) 3.09 -2.73 -3.82 -3.54 -3.90 0.38", "O 138 (In3, was In3Zn) 3.10 -3.12 4.36 4.08 4.69 0.92", "O 131 (InGaZn, was InGaZn2) 3.10 2.28 4.00 3.72 4.17 0.78", "Ga 42 (4 O, was 5 O) 3.14 -24.6 -10.0 -10.2 -10.6 0.67", "O 141 (In3) 3.24 5.06 2.66 2.37 2.78 0.77", "Zn 54 (4 O) 3.27 22.0 32.0 32.6 32.4 0.10", "Ga 44 (4 O) 3.33 22.7 -13.3 -13.3 -14.0 0.99", "Ga 31 (4 O) 3.37 17.6 -19.5 -19.5 -20.5 0.93", "O 99 (GaZn2) 3.51 5.06 5.38 5.03 5.55 0.44", "O 81 (In4) 3.57 3.34 -3.41 -3.21 -3.52 0.34", "O 135 (In3, was In3Zn) 3.80 5.28 5.38 5.03 5.63 0.59", "O 86 (Ga2) 3.93 -6.27 5.40 5.17 5.54 0.97", "O 154 (In2Ga2) 3.94 1.65 -2.43 -2.31 -2.53 0.81", "In 7 (6 O) 3.96 142 111 110 118 0.33", "In 2 (5 O) 3.97 -119 -146 -143 -153 0.29", "In 21 (6 O, was 5 O) 3.98 196 218 217 227 0.65"]}, "run_times": ["r²SCAN ground state, with core levels and field gradients, in VASP, 2 runs (168 atoms): 896 to 929 s each on 16 vCPUs (AMD EPYC, Intel Xeon).", "LAK ground state, with core levels and field gradients, in VASP (168 atoms): 1,055 s on 16 vCPUs (AMD EPYC).", "HSE06 ground state, with core levels and field gradients, in VASP (168 atoms): 3,546 s on 16 vCPUs (AMD EPYC)."]}